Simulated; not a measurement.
{"property": "binding energies and charge levels of a defect pair", "host": "bulk 2H-WS₂", "formula": "WS2", "space_group": "P6_3/mmc", "defect": "Nb on a site of W next to a vacancy of W", "symbol": "Nb_W–v_W", "method": "The defects' values and the gaps are calculated by DFT, and not measured. The main ones are the hybrid HSE06's, with r²SCAN's beside them where those were obtained. The program is the DFT code, a plane-wave PAW code, at 420 eV, with one mean-value k-point in each supercell. In every functional the cell is held at the measured lattice, and the host's sites and the distances between them are r²SCAN's. At each charge r²SCAN relaxed many starts in the small cell (sites, bonds made or broken, spins and random moves), and the best of those in the main cell. HSE06 then relaxed the best few at the charges that might be stable, with further starts where a carrier might settle on one atom. Charged cells have Kumagai and Oba's correction (Phys. Rev. B 89, 195205), by our own code, with the static permittivity. Band edges are the perfect crystal's in the same functional, a hybrid's from a coarse mesh plus r²SCAN's change to a fine one, and they aren't shifted to the measured gap. As a check of the size, r²SCAN's lowest structures were relaxed again in the large cell. There is no spin–orbit coupling, dispersion term or vibrational energy. Each run's spin is collinear and fixed. Open shells with no net spin were tried only on dangling bonds in a covalent crystal, or where some moments had turned over by themselves. Holes on separate anions were mostly tried only with parallel spins, so their net spin is undecided.", "known_error": "Against 60 measured levels of pairs, most of them in Si and none a deep one in an oxide, this method's HSE06 missed by 0.09 eV on average and by at most 0.42, so close levels or spins may be in the wrong order, and 14 of the 60 came out metastable or at or beyond a band's edge. Against 18 measured binding energies HSE06 missed by 0.21 eV on average and by at most 0.74, nearly always binding too strongly. Other functionals' values weren't checked against measurements. Levels in wide-gap oxides and nitrides are probably less sure, since they move with the share of exact exchange. The large cell moved about 95% of r²SCAN's levels and bindings by 0.09 eV or less, though it tends to move a layered host's further. Searching 61 defects again, with three times the random moves, found a lower state in HSE06 for 5 of them, by 0.2 to 0.5 eV, and at 7 of 183 stable charges.", "definitions": "The two parts are nearest neighbours of their kinds of site, and an interstitial lies beside its partner or on an atom beside it. A binding energy is the separate parts' energy less the pair's, so it's positive where they attract. At a fixed charge the parts share it in the cheapest way that their counted states allow, which may leave a hole (h⁺) or an electron (e⁻) to the crystal. At a given Fermi level each has its own stable charge, and electrons come and go at that level. A neutral defect is the lowest of its neutral state and its charged ones with their carriers given to the crystal, at the band's edge or self-trapped. Each charge has the lowest sites, shape and spin that were found for it, so a level may join states on unlike sites. Levels are thermodynamic. Stable charges, structures and unlabelled values are HSE06's. A level at or just beyond an edge is of a localised state, and may lie inside the real gap, above all where HSE06's is too narrow. Another functional's values are for the same charges, from its own valence band, and may lie outside its own gap. They're left out where no such state was obtained in it, or its lowest isn't counted. A state isn't counted if a carrier has over 30% of its weight spread on the far half of the atoms, so shallow, hydrogen-like levels are missing, and such a donor or acceptor shows as charged across the gap. Nor is one in which the host breaks down at an extreme charge, by joining its anions with more holes than the parts bring or by further atoms leaving their sites, though most that have a milder charge's shape do count, as do most pairs with v_O at +2. Such states weren't searched in full. A state's energy is its cell's less the perfect cell's, with its electrons exchanged at the valence band's top and no reservoir for its atoms. Its nearest atoms are in Å from its middle. An atom's moment is the spin in its share of the cell, which can be a neighbour's dangling bond's. A small v is a vacancy.", "notes_with_values_in_HSE06_unless_they_name_another_method": ["Some of these results are doubtful; see the notes after them."], "band_gap_eV": {"HSE06": 1.51, "r2SCAN": 1.09}, "binding_energies": {"at_fixed_charge": [{"reaction": "Nb_W(-1) + v_W(0) → Nb_W–v_W(-1)", "binding_eV": {"HSE06": 0.23, "r2SCAN": 0.21, "r2SCAN_in_the_large_cell": 0.18}}, {"reaction": "Nb_W(-1) + v_W(-1) → Nb_W–v_W(-2)", "binding_eV": {"HSE06": -0.21, "r2SCAN": -0.21, "r2SCAN_in_the_large_cell": -0.17}}, {"reaction": "Nb_W(-1) + v_W(-2) → Nb_W–v_W(-3)", "binding_eV": {"HSE06": -0.68, "r2SCAN": -0.65, "r2SCAN_in_the_large_cell": -0.54}}], "by_fermi_level_in_HSE06": [{"fermi_level": "the valence band's top", "reaction": "Nb_W(-1) + v_W(0) → Nb_W–v_W(-1)", "binding_eV": {"HSE06": 0.23}}, {"fermi_level": "mid-gap", "reaction": "Nb_W(-1) + v_W(-1) → Nb_W–v_W(-2)", "binding_eV": {"HSE06": -0.21}}, {"fermi_level": "the conduction band's bottom", "reaction": "Nb_W(-1) + v_W(-3) → Nb_W–v_W(-3) + e⁻", "binding_eV": {"HSE06": -0.75}}], "between_neutral_defects_in_HSE06": {"binding_eV": {"HSE06": 0.23}, "with_their_carriers_in_the_crystal": ["Nb_W–v_W(-1)", "Nb_W(-1)"]}}, "stable_charges_in_HSE06": [-1, -2, -3], "charge_transition_levels": [{"transition": "(-1/-2)", "above_valence_band_eV": {"HSE06": 0.7, "r2SCAN": 0.52, "r2SCAN_in_the_large_cell": 0.47}, "below_conduction_band_in_HSE06_eV": 0.81}, {"transition": "(-2/-3)", "above_valence_band_eV": {"HSE06": 1.28, "r2SCAN": 1.05, "r2SCAN_in_the_large_cell": 0.93}, "below_conduction_band_in_HSE06_eV": 0.23}], "parts_alone": {"Nb_W": {"stable_charges_in_HSE06": [-1], "charge_transition_levels": []}, "v_W": {"stable_charges_in_HSE06": [0, -1, -2, -3], "charge_transition_levels": [{"transition": "(0/-1)", "above_valence_band_eV": {"HSE06": 0.25, "r2SCAN": 0.1, "r2SCAN_in_the_large_cell": 0.11}, "below_conduction_band_in_HSE06_eV": 1.26}, {"transition": "(-1/-2)", "above_valence_band_eV": {"HSE06": 0.81, "r2SCAN": 0.62, "r2SCAN_in_the_large_cell": 0.57}, "below_conduction_band_in_HSE06_eV": 0.7}, {"transition": "(-2/-3)", "above_valence_band_eV": {"HSE06": 1.44, "r2SCAN": 1.19, "r2SCAN_in_the_large_cell": 1.1}, "below_conduction_band_in_HSE06_eV": 0.07}]}}, "states": [{"method": "HSE06", "charge": 0, "stable_for_fermi_levels_eV": null, "net_spin_μB": 3, "structure": "One Nb lies on a 6-fold site of W, with 6 S at 2.41 to 2.46 Å. A 6-fold site of W is empty, 3.19 Å from the Nb. Its largest moments, in μB, are 0.43 on S, 0.42 on S, 0.38 on S, 0.38 on S, 0.32 on S and 0.32 on S.", "energy_eV": {"HSE06": 16223.885}, "of_which_Kumagai_Oba_correction_eV": 0}, {"method": "HSE06", "charge": -1, "stable_for_fermi_levels_eV": [0.0, 0.7], "net_spin_μB": 0, "structure": "One Nb lies on a 6-fold site of W, with 6 S at 2.39 to 2.46 Å and 1 W at 3.04 Å. A 6-fold site of W is empty, 3.12 Å from the Nb.", "energy_eV": {"HSE06": 16223.67}, "of_which_Kumagai_Oba_correction_eV": 0.391, "nearest_atoms": ["Nb -0.80 1.34 0.00", "S -0.85 -0.45 -1.60", "S -0.84 -0.45 1.59", "S -2.39 2.32 -1.56", "S -2.38 2.32 1.56", "S 0.80 -3.22 -1.54", "S 2.44 -0.37 1.54", "S 2.44 -0.36 -1.54", "S 0.80 -3.24 1.56", "S 0.87 2.29 -1.54", "S 0.87 2.28 1.54", "W -2.35 -1.28 0.00", "W -3.95 1.40 0.00", "W 2.32 -4.11 0.01", "W 3.97 -1.26 0.01", "W -0.72 -4.12 0.00", "W -2.34 4.13 0.00", "W 0.81 4.12 0.00", "W 2.48 1.42 0.00"], "next_state_found": {"method": "HSE06", "higher_by_eV": {"HSE06": 0.17}, "net_spin_μB": 2, "structure": "One Nb lies on a 6-fold site of W, with 6 S at 2.41 to 2.46 Å. A 6-fold site of W is empty, 3.14 Å from the Nb. Its largest moments, in μB, are 0.47 on S, 0.47 on S, 0.35 on W and 0.21 on W."}}, {"method": "HSE06", "charge": -2, "stable_for_fermi_levels_eV": [0.7, 1.28], "net_spin_μB": 1, "structure": "One Nb lies on a 6-fold site of W, with 6 S at 2.39 to 2.45 Å and 1 W at 3.05 Å. A 6-fold site of W is empty, 3.15 Å from the Nb. Its largest moments, in μB, are 0.27 on W, 0.25 on W, 0.12 on W and 0.12 on W.", "energy_eV": {"HSE06": 16224.366}, "of_which_Kumagai_Oba_correction_eV": 1.068, "nearest_atoms": ["Nb -1.57 0.03 0.00", "S -0.06 0.98 1.59", "S -0.07 0.98 -1.60", "S 1.55 -1.89 -1.52", "S 1.55 -1.90 1.54", "S -3.21 0.90 1.56", "S -3.21 0.90 -1.57", "S 3.21 0.91 -1.53", "S 3.21 0.91 1.54", "S -1.52 -1.87 -1.54", "S -1.52 -1.87 1.54", "W -0.08 2.69 0.00", "W -3.19 2.72 0.00", "W 3.12 -2.77 0.00", "W 4.75 0.00 0.00", "W 3.25 2.67 0.00", "W -4.76 -0.03 0.00", "W 0.06 -2.84 0.00", "W -3.13 -2.77 0.00"], "next_state_found": {"method": "HSE06", "higher_by_eV": {"HSE06": 0.29}, "net_spin_μB": 3, "structure": "One Nb lies on a 6-fold site of W, with 6 S at 2.41 to 2.45 Å. A 6-fold site of W is empty, 3.11 Å from the Nb. Its largest moments, in μB, are 0.43 on S, 0.43 on S, 0.33 on W, 0.32 on W, 0.31 on W and 0.23 on S."}}, {"method": "HSE06", "charge": -3, "stable_for_fermi_levels_eV": [1.28, 1.51], "net_spin_μB": 0, "structure": "One Nb lies on a 6-fold site of W, with 6 S at 2.40 to 2.45 Å and 1 W at 3.05 Å. A 6-fold site of W is empty, 3.15 Å from the Nb.", "energy_eV": {"HSE06": 16225.645}, "of_which_Kumagai_Oba_correction_eV": 2.026, "nearest_atoms": ["Nb -1.58 0.03 0.00", "S 1.55 -1.85 -1.51", "S 1.55 -1.85 1.52", "S -0.08 1.01 1.60", "S -0.09 1.01 -1.61", "S 3.20 0.91 -1.52", "S 3.20 0.91 1.52", "S -3.21 0.91 1.56", "S -3.21 0.91 -1.56", "S -1.51 -1.86 -1.54", "S -1.51 -1.86 1.55", "W -0.09 2.70 0.00", "W 3.16 -2.73 0.00", "W -3.19 2.73 0.00", "W 0.08 -2.83 0.00", "W -4.75 -0.03 0.00", "W 4.76 -0.05 0.00", "W 3.28 2.66 0.00", "W -3.11 -2.77 0.00"], "next_state_found": {"method": "HSE06", "higher_by_eV": {"HSE06": 0.1}, "net_spin_μB": 2, "structure": "One Nb lies on a 6-fold site of W, with 6 S at 2.38 to 2.46 Å and 1 W at 3.07 Å. A 6-fold site of W is empty, 3.13 Å from the Nb. Its largest moments, in μB, are 0.35 on W, 0.34 on W, 0.30 on W, 0.18 on W and 0.17 on W."}}, {"method": "HSE06", "charge": -4, "stable_for_fermi_levels_eV": null, "net_spin_μB": 1, "structure": "One Nb lies on a 6-fold site of W, with 6 S at 2.38 to 2.46 Å. A 6-fold site of W is empty, 3.14 Å from the Nb. Its largest moments, in μB, are 0.38 on W, 0.15 on W, -0.10 on W and 0.10 on W.", "energy_eV": {"HSE06": 16227.608}, "of_which_Kumagai_Oba_correction_eV": 3.295}, {"method": "HSE06", "charge": -5, "stable_for_fermi_levels_eV": null, "net_spin_μB": 0, "structure": "One Nb lies on a 6-fold site of W, with 6 S at 2.38 to 2.45 Å. A 6-fold site of W is empty, 3.12 Å from the Nb.", "energy_eV": {"HSE06": 16230.076}, "of_which_Kumagai_Oba_correction_eV": 4.782}], "search": {"charges_tried": [-5, -4, -3, -2, -1, 0, 1], "r2SCAN_relaxations_in_the_small_cell": 283, "r2SCAN_relaxations_in_the_main_cell": 21, "HSE06_relaxations": 11}, "host_crystal": {"lattice": "measured (Schutte et al., Journal of Solid State Chemistry, 1987, doi:10.1016/0022-4596(87)90057-0), with the atoms relaxed in r²SCAN", "primitive_cell_Å": ["3.1530 0.0000 0.0000", "-1.5765 2.7306 0.0000", "0.0000 0.0000 12.3230"], "atoms_Å": ["W 0.0000 1.8204 3.0808", "W 1.5765 0.9102 9.2423", "S 0.0000 1.8204 7.6779", "S 1.5765 0.9102 4.6451", "S 1.5765 0.9102 1.5164", "S 0.0000 1.8204 10.8066"], "static_permittivity_in_r2SCAN_xx_yy_zz": [13.4, 13.4, 5.8], "supercells": {"small": {"atoms": 72, "nearest_image_Å": 10.9}, "main": {"atoms": 120, "nearest_image_Å": 12.6, "matrix": [[0, -4, 0], [1, 0, 1], [-5, -3, 0]], "k_point": [0.23, 0.27, 0.25]}, "large": {"atoms": 240, "nearest_image_Å": 17.6}}}, "notes_on_the_results": {"notes_with_values_in_HSE06_unless_they_name_another_method": ["Nb_W–v_W(-3) has another spin within 0.1 eV, so its spin is undecided.", "Nb_W–v_W(-3) moves, in r²SCAN, by -0.25 eV in the large cell, so its energy isn't converged with the size.", "Nb_W–v_W(-3) fits a point charge poorly, so its correction may be off by 0.2 eV, by a rough estimate.", "Nb_W(0) has a state whose carrier is too diffuse for this cell (35% of it is on the far half of the atoms), which isn't counted. As the cell gives it, it would be stable by up to 0.05 eV, so a level near that band may be missing.", "v_W(-2) has another spin within 0.1 eV, so its spin is undecided.", "v_W(-3) fits a point charge poorly, so its correction may be off by 0.2 eV, by a rough estimate."]}, "run_times": ["search of many r²SCAN relaxations, four at a time, in the small cell, 12 runs (71 to 72 atoms): 488 to 2,296 s each on 16 vCPUs (AMD EPYC).", "r²SCAN relaxation, in the main cell, 22 runs: 48 to 424 s each on 8 vCPUs (AMD EPYC, Intel Xeon).", "HSE06 band edges, in the primitive cell (6 atoms): 13 s on 32 vCPUs (AMD EPYC).", "r²SCAN band edges, in the primitive cell, 2 runs (6 atoms): 6 to 11 s each on 32 vCPUs (AMD EPYC).", "HSE06 relaxation, in the main cell, 12 runs: 6 to 28 s each on one H100.", "r²SCAN relaxation, in the large cell, 4 runs: 4 to 9 s each on one H100."]}